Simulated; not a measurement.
{"formula": "CdInBr3", "space_group": "Pnma", "property": "effective masses", "method": {"name": "r²SCAN+rVV10 without spin–orbit coupling or phonons, as the bare bands' conductivity masses, averaged over each edge's carriers at 300 K", "program": "The DFT code and BoltzTraP2 26.3.1", "known_error": "In our tests against HSE06 with spin–orbit coupling, r²SCAN's mean masses were 8% off for the electrons of 12 semiconductors and 13% off for the holes of nine, which were mostly too light."}, "notes": ["A carrier's mass is the harmonic mean over directions.", "The distance to the next band is the least at one k-point, among the states within 0.1 eV of the edge.", "Spin–orbit coupling on its heavy atoms can change the masses markedly.", "Coordinates of k are in the reciprocal axes of the conventional cell.", "The remaining notes are on the crystal's structure and ground state.", "The gap of a halide in r²SCAN+rVV10 is typically 25 to 35% too narrow, by our tests."], "values": {"electron_mass_mₑ": 0.77, "electron_masses_by_direction_mₑ": {"along a": 0.51, "along b": 0.53, "along c": 19}, "electron_density_of_states_mass_mₑ": 1.7, "effective_density_of_conduction_states_at_300_K_per_cm3": 5.7e+19, "conduction_bottom_at": "near k = (0, 0.49, 0)", "distance_to_the_next_conduction_band_eV": 0.0, "hole_mass_mₑ": 1.3, "hole_masses_by_direction_mₑ": {"along a": 0.72, "along b": 1.2, "along c": 5.8}, "hole_density_of_states_mass_mₑ": 2.3, "effective_density_of_valence_states_at_300_K_per_cm3": 8.5e+19, "valence_top_at": "Γ", "distance_to_the_next_valence_band_eV": 0.0}, "structure": {"cell": {"a": 9.42, "b": 4.086, "c": 15.302}, "sites": [["Cd", "4c", 0.167, 0.25, 0.0558], ["In", "4c", 0.4547, 0.25, 0.8236], ["Br", "4c", 0.0237, 0.25, 0.8941], ["Br", "4c", 0.1639, 0.25, 0.4932], ["Br", "4c", 0.2893, 0.25, 0.2148]], "relaxed_in": "r²SCAN+rVV10", "starting_structure": "a calculated one from the Materials Project"}, "ground_state": {"method": "r²SCAN+rVV10", "program": "dft", "energy_above_hull_meV_per_atom": 0, "magnetic_order": "none"}, "run_times": {"this_property": ["r²SCAN+rVV10 single point with band energies, 6 runs (20 atoms, 16 k-points): from 10 s (bands at 24 k-points) to 53 s (bands at 320 k-points) on 16 vCPUs (AMD EPYC), summing to 3.2 min.", "r²SCAN+rVV10 single point with band energies (20 atoms, 16 k-points, bands at 2 k-points): 20 s on 4 vCPUs (AMD EPYC).", "BoltzTraP2, band interpolation and Boltzmann transport (20 atoms, 6 bands, 563 irreducible k-points): 7 s on 4 vCPUs (Intel Xeon).", "Together these used 54 vCPU-minutes."]}}